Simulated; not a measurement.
{"formula": "Cu2CdSnSeS3", "space_group": "Cm", "property": "surface energy and band edges", "of": {"face": "(0 1 0)", "terminations": ["half a plane of CuS, with CuS at 0.19 Å beneath it as cut", "half a plane of CuS, with CdSnSeS at 1.90 Å beneath it as cut"]}, "method": {"name": "r²SCAN on a slab, with HSE06 for the band edges that are marked so", "program": "dft", "known_error": "In our tests on ten faces, ionisation energies were on average 0.4 eV off in HSE06 and 0.8 in r²SCAN, and up to 1.1 and 1.7 too low (MgO), and seven faces' affinities 0.3 and 0.4 eV off on average, and up to 0.9 and 1.2; the surface energy is untested."}, "notes": ["The band edges given are the crystal's own.", "The surface stress is rough: in our test on one face of a metal, it went from 0.8 to 1.9 N/m with the mesh and the thickness.", "The cut leaves half of one plane on each side, and a face that ends in a whole plane can have very different values.", "The slab's two sides differ, so its energy and stress are their means, and any pair of numbers is in the order of the terminations.", "The slab is bare and stoichiometric. A learned potential (PET-OMat) chose its cut and starting positions, from which r²SCAN relaxed it, with its middle held. A reconstruction may have been missed.", "The values leave out spin–orbit coupling.", "The remaining notes are on the crystal's structure and ground state.", "r²SCAN puts Cu's and Ag's filled d levels too high, so such a compound's gap is typically 0.6 to 1.1 eV too narrow, and can close."], "caution": "Some of these results are doubtful; see the notes after them.", "values": {"mean_surface_energy_J_per_m2": 0.53, "ionisation_energy_eV": [5.63, 5.62], "electron_affinity_eV": [5.4, 5.39], "ionisation_energy_hse06_eV": [6.09, 6.18], "electron_affinity_hse06_eV": [5.11, 5.2], "work_function_eV": [5.64, 5.62], "mean_tensile_surface_stress_averaged_over_directions_N_per_m": 0.2, "outer_atoms_move_out_from_slab_middle_A": [{"Cu": -0.46, "S": 0.17}, {"Cu": -0.78, "S": 0.2}]}, "structure": {"cell": {"a": 7.983, "b": 7.986, "c": 6.79, "beta": 125.66}, "sites": [["Cu", "4b", 0, 0.2354, 0], ["Cd", "2a", 0.4931, 0, 0.4782], ["Sn", "2a", 0.9869, 0, 0.4844], ["Se", "2a", 0.3792, 0, 0.773], ["S", "2a", 0.8859, 0, 0.7622], ["S", "4b", 0.3524, 0.2596, 0.2079]], "relaxed_in": "r²SCAN", "starting_structure": "a calculated one from the Open Quantum Materials Database", "slab": {"atoms": 80, "thickness_A": 20.0, "surface_cell": {"a": 7.98, "b": 11.03, "gamma": 89.7}}}, "ground_state": {"method": "r²SCAN", "program": "dft", "energy_above_hull_meV_per_atom": 17, "magnetic_order": "none"}, "notes_on_the_results": {"notes": ["Relaxing moves Cu atoms by up to 1.1 Å, so the values are of a face that has rearranged, and may no longer end as it was cut.", "The slab has no gap, because its faces have states of their own or charge passes between them. Moments or a larger reconstruction could open a gap and lower the energy.", "HSE06 was run on a mesh that is coarse for a slab with no gap, so its band edges are less sure.", "The cut breaks 3.4 Cd–S (2.55 Å), 3.4 Cu–S (2.29 to 2.31 Å), 3.4 Cu–Se (2.46 Å) and 1.1 Sn–S (2.45 Å) bonds per nm², for the two new faces together.", "Another cut of this face gives 0.5 J/m², as the mean of its two sides.", "Another cut of this face gives 0.58 J/m²."]}, "run_times": {"this_property": ["The learned potential PET-OMat, first guess at the structure, which DFT may not use (8 atoms): 10 s on 4 vCPUs (AMD EPYC).", "The learned potential PET-OMat, screening and relaxations of candidate slabs, 4 runs (at most 128 atoms): from 45 s (1 face) to 2.8 min (13 faces) on 16 vCPUs, summing to 5.6 min.", "r²SCAN single point, 26 runs: from 20 s (16 atoms, 108 k-points) to 5.6 min (80 atoms, 35 k-points, cell with vacuum) on 16 vCPUs (AMD EPYC), summing to 36 min.", "r²SCAN single point, 6 runs: from 20 s (8 atoms, 225 k-points) to 39 s (24 atoms, 9 k-points, cell with vacuum) on 4 vCPUs (AMD EPYC), summing to 3.2 min.", "r²SCAN single point, 3 runs (8 atoms): from 14 s (175 k-points) to 1.9 min (1,120 k-points) on 4 vCPUs, summing to 2.5 min.", "r²SCAN relaxation in a fixed cell, 14 runs (cell with vacuum): from 22 s (24 atoms, 16 k-points, 4 steps) to 6.9 min (80 atoms, 20 k-points, 6 steps) on 16 vCPUs (AMD EPYC), summing to 20 min.", "HSE06 single point with band energies, 2 runs (8 atoms, 80 k-points): 23 s (bands at 1 k-point) and 36 s (bands at 5 k-points) on 16 vCPUs (AMD EPYC).", "HSE06 single point (8 atoms, 80 k-points): 68 s on 16 vCPUs (AMD EPYC).", "r²SCAN single point with band energies, 2 runs (8 atoms, bands at 1 k-point): 13 s (80 k-points) and 16 s (5×5×5 k-mesh) on 4 vCPUs (AMD EPYC).", "r²SCAN single point with band energies (40 atoms, 25 k-points, bands at 20 k-points, cell with vacuum): 81 s on 16 vCPUs (AMD EPYC).", "HSE06 single point, 5 runs (cell with vacuum): from 67 s (24 atoms, 9 k-points) to 4.8 min (48 atoms, 6 k-points) on 16 vCPUs (AMD EPYC), summing to 9.4 min.", "Together these used 20 vCPU-hours.", "These runs were for 7 cuts of its faces together."]}}